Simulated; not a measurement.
{"formula": "SrZnCr(PO4)2", "space_group": "P-1", "property": "Bader charges", "method": {"name": "r²SCAN+U (U = 1 eV on Cr), with Bader's analysis of the density", "program": "our DFT code", "known_error": "In our tests on over 100 crystals, our DFT code's and VASP's mean charges of an element differed by 0.01 e in the median, and by about 0.3 e at most, in perchlorates, where our DFT code's match a calculation with all the electrons."}, "notes": ["Sites are numbered by element in the order of the structure's list, and are given only where an element's atoms differ by 0.05 e or more.", "A Bader charge is not an oxidation state: in a salt it's usually smaller, and in an alloy it also counts how the atoms share the space.", "Our own script averages the atoms' charges, and gives any maximum of the density on a bond between two like atoms of a non-metal or metalloid to those atoms.", "The remaining notes are on the crystal's structure and ground state.", "In our tests on oxides, the gap in r²SCAN with a U missed measured ones by 0.5 eV on average, and was about as often too wide as too narrow.", "r²SCAN+U can choose the wrong magnetic order, or give one to a crystal that really has none."], "structure": {"cell": {"a": 5.584, "b": 6.712, "c": 9.273, "alpha": 109.19, "beta": 102.65, "gamma": 98.8}, "sites": [["Sr", "2i", 0.2447, 0.2029, 0.4434], ["Zn", "2i", 0.5043, 0.4006, 0.1383], ["Cr", "2i", 0.1325, 0.8477, 0.0424], ["P", "2i", 0.1104, 0.5809, 0.2667], ["P", "2i", 0.3389, 0.0215, 0.794], ["O", "2i", 0.1195, 0.9254, 0.847], ["O", "2i", 0.1403, 0.415, 0.1096], ["O", "2i", 0.1555, 0.8039, 0.2534], ["O", "2i", 0.1559, 0.4781, 0.7128], ["O", "2i", 0.2444, 0.991, 0.6209], ["O", "2i", 0.3135, 0.5673, 0.4006], ["O", "2i", 0.4468, 0.1024, 0.1798], ["O", "2i", 0.4561, 0.2649, 0.9046]], "relaxed_in": "r²SCAN+U (U = 1 eV on Cr)", "starting_structure": "a calculated one from the Materials Project"}, "values": {"mean_charges_e": {"Sr": 1.71, "Zn": 1.41, "Cr": 1.51, "P": 3.87, "O": -1.54}, "charges_of_unlike_sites_e": {"O1": -1.56, "O2": -1.5, "O3": -1.55, "O4": -1.53, "O5": -1.58, "O6": -1.58, "O7": -1.53, "O8": -1.53}, "mean_basin_volumes_Å3": {"Sr": 17.1, "Zn": 9.8, "Cr": 10.2, "P": 2.8, "O": 14.1}}, "ground_state": {"method": "r²SCAN+U", "program": "our DFT code", "energy_above_hull_meV_per_atom": 37, "magnetic_order": "antiferromagnetic"}, "run_times": {"this_property": ["Our DFT code, r²SCAN+U single point with Bader charges (26 atoms, 140 k-points, spin-polarised): 1.7 min on 16 vCPUs (AMD EPYC)."]}}